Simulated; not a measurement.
{"formula": "C2H20CuLi2N6O22P6", "space_group": "P-1", "property": "surface energy and band edges", "of": {"face": "(1 0 -1)", "termination": "O (out of HNO2), with O (out of HP2O3) at 0.15 Å, H (out of HO) at 0.71 Å, H at 0.98 Å, O (out of HO) at 1.09 Å, H at 1.27 Å, HP2O2 (out of HP2O3) at 1.52 Å, HNO (out of HNO2) at 1.83 Å and O at 2.16 Å beneath it as cut"}, "method": {"name": "r²SCAN+rVV10 on a slab, with HSE06 for the band edges that are marked so", "program": "dft", "known_error": "Magnets with a gap are untested, and on ten faces of other crystals ionisation energies were on average 0.8 eV too low in r²SCAN and 0.4 eV off in HSE06, and up to 1.7 and 1.1 too low."}, "notes": ["The slab was started in the crystal's magnetic order, and no other was tried at the face.", "The band edges are the crystal's own, and leave out the face's states in the gap.", "The moments are sizes, for each element's outermost atoms, however deep those lie. Each is within a sphere whose radius is about 0.4 of its atom's shortest bond, so a change in that bond at the face changes the value by that alone.", "The cut isn't flat, but goes round some atoms.", "The cut breaks 3.3 Li–O (1.87 to 1.88 Å) bonds per nm², besides 6.5 H···O (1.87 to 2.10 Å) hydrogen bonds, for the two new faces together.", "The slab's atoms weren't shaken in DFT, so any distortion that orders the orbitals at the face may have been missed. In our tests with a U on six faces whose ions have a choice of orbitals, shaking lowered two surface energies, by 12 and 23%.", "The slab is bare and stoichiometric. A learned potential (PET-OMat) chose its cut and starting positions, from which r²SCAN+rVV10 relaxed it, with its middle held. A reconstruction may have been missed.", "The remaining notes are on the crystal's structure and ground state.", "r²SCAN binds monovalent Cu in oxides too weakly against divalent Cu and the metal, by about 0.1 eV for each Cu atom in our test against measurement. So it makes Cu₂O unstable against CuO and Cu, though the real one is stable.", "Without a U, the gap in r²SCAN+rVV10 of a compound with moments on an open d shell can be several times too narrow.", "r²SCAN+rVV10 can choose the wrong magnetic order, or give one to a crystal that really has none."], "caution": "Some of these results are doubtful; see the notes after them.", "values": {"surface_energy_J_per_m2": 0.4, "ionisation_energy_eV": 5.99, "electron_affinity_eV": 4.68, "ionisation_energy_hse06_eV": 7.52, "electron_affinity_hse06_eV": 3.4, "gap_at_face_eV": 1.07, "filled_surface_states_above_valence_top_eV": 0.24, "tensile_surface_stress_averaged_over_directions_N_per_m": -0.1, "outer_atoms_move_out_from_slab_middle_A": {"O": -0.06}, "moment_within_spheres_of_topmost_atoms_μB": {"Cu": 0.75}, "their_moment_within_spheres_in_the_crystal_μB": {"Cu": 0.75}}, "structure": {"cell": {"a": 7.379, "b": 9.23, "c": 9.345, "alpha": 85.72, "beta": 71.87, "gamma": 71.29}, "sites": [["Li", "2i", 0.3213, 0.4436, 0.353], ["Cu", "1a", 0, 0, 0], ["C", "2i", 0.2558, 1.0033, 0.4558], ["P", "2i", 0.0721, 0.4868, 0.7115], ["P", "2i", 0.1757, 0.7066, 0.158], ["P", "2i", 0.2322, 0.6771, 0.8444], ["O", "2i", 0.0265, 0.338, 0.7973], ["O", "2i", 0.0461, 0.8128, 0.8799], ["O", "2i", 0.1171, 0.8771, 0.1453], ["O", "2i", 0.1228, 0.3906, 0.2776], ["O", "2i", 0.1751, 0.5282, 0.8237], ["O", "2i", 0.222, 0.4343, 0.5629], ["O", "2i", 0.2965, 0.6263, 0.9948], ["O", "2i", 0.3004, 0.6392, 0.2586], ["O", "2i", 0.3212, 0.0126, 0.8621], ["O", "2i", 0.3855, 0.2295, 0.0088], ["O", "2i", 0.4118, 0.6858, 0.7208], ["N", "2i", 0.2036, 0.0659, 0.3357], ["N", "2i", 0.2636, 0.0916, 0.5586], ["N", "2i", 0.3018, 0.8529, 0.4725], ["H", "2i", 0.1535, 0.1813, 0.3286], ["H", "2i", 0.1768, 0.0024, 0.2651], ["H", "2i", 0.2412, 0.2049, 0.5427], ["H", "2i", 0.2964, 0.0482, 0.6542], ["H", "2i", 0.3004, 0.7838, 0.3935], ["H", "2i", 0.2792, 0.287, 0.0954], ["H", "2i", 0.3317, 0.098, 0.9126], ["H", "2i", 0.3495, 0.803, 0.5606], ["H", "2i", 0.4229, 0.9242, 0.8835], ["H", "2i", 0.4219, 0.3065, 0.9404]], "relaxed_in": "r²SCAN+rVV10", "starting_structure": "a measured one from the Crystallography Open Database", "slab": {"atoms": 295, "thickness_A": 23.4, "surface_cell": {"a": 9.23, "b": 13.59, "gamma": 77.0}}}, "ground_state": {"method": "r²SCAN+rVV10", "program": "dft", "energy_above_hull_meV_per_atom": 39, "magnetic_order": "ferromagnetic", "kind_of_order_is_decided_in_this_method": false}, "notes_on_the_results": {"notes": ["Relaxing moves H atoms by up to 5.6 Å, so the values are of a face that has rearranged, and may no longer end as it was cut.", "The remaining notes are on the crystal's structure and ground state.", "The magnetic order is undecided, since the lowest states are too close to rank with confidence. The spins lie 7.4 Å or more apart and hardly couple, so they would be paramagnetic at all but the lowest temperatures."]}, "run_times": {"this_property": ["The learned potential PET-OMat, first guess at the structure, which DFT may not use (59 atoms): 25 s on 4 vCPUs (Intel Xeon).", "The learned potential PET-OMat, screening and relaxations of candidate slabs, 6 runs: from 10 s (at most 96 atoms) to 23 min (at most 200 atoms, 12 faces) on 16 vCPUs, summing to 37 min.", "r²SCAN+rVV10 relaxation in a fixed cell, 6 runs (spin-polarised, cell with vacuum): from 74 s (118 atoms, 4 k-points, 8 steps) to 7.0 min (295 atoms, 6 k-points, 10 steps) on 16 vCPUs (AMD EPYC), summing to 22 min.", "r²SCAN+rVV10 single point, 12 runs (spin-polarised): from 22 s (59 atoms, 36 k-points) to 5.9 min (295 atoms, 12 k-points, cell with vacuum) on 16 vCPUs (AMD EPYC), summing to 18 min.", "r²SCAN+rVV10 single point with band energies, 4 runs (spin-polarised): from 15 s (59 atoms, 18 k-points, bands at 1 k-point) to 9.7 min (295 atoms, 12 k-points, bands at 14 k-points, cell with vacuum) on 16 vCPUs (AMD EPYC), summing to 16 min.", "HSE06 single point with band energies (59 atoms, 18 k-points, bands at 1 k-point, spin-polarised): 54 s on 32 vCPUs (AMD EPYC).", "HSE06 single point, 3 runs (4 k-points, spin-polarised, cell with vacuum): from 3.2 min (118 atoms) to 12 min (177 atoms) on 16 vCPUs (AMD EPYC), summing to 21 min.", "Together these used 31 vCPU-hours.", "These runs were for 3 cuts of its faces together."]}}